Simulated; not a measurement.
{"formula": "MoSe2", "space_group": "P6_3/mmc", "property": "a dopant's or impurity's charge states, levels and formation energy", "of": {"defect": "Pt on Mo's site"}, "series": ["Guests on Mo's site in MoSe2 (P6_3/mmc)", "Pt on Mo's site in different crystals"], "results": {"r²SCAN+rVV10": {"method": {"name": "r²SCAN+rVV10 supercell at one k-point, searched from several starting structures in PBEsol, corrected for its size, and set against HSE06's band edges, with the energies of the states that are stable or nearly so from a larger supercell of 114 atoms at four k-points", "program": "VASP 6.6.1 for the supercells and the alignment of the band edges, and our DFT code for the host's permittivities, gap in HSE06 and competing phases, with our own scripts for the search, the relaxations and the size correction", "known_error": "As it's run here, against 33 measured levels of 4d and 5d metals on a site (21 in Si or Ge), this method was 0.18 eV off on average, or 14% of the gap (35% at worst), and mostly too high, where guessing mid-gap is 26% off. Any that it didn't find in the gap (5) count as at its edge. That passed our mark. The tests of the method as it's run here weren't blind: the calculation, and our rules for which values count, were refined after results on those cases had been seen, though nothing was fitted to them. Formation energies were checked only for 8 interstitial 3d metals in Si, and were 0.43 eV (16%) from measured ones on average, and mostly too low.", "formation_energies": "They are VASP's, all raised by 0.02 eV, which is our DFT code's difference from it on single points at a charge of −1, each with its own elements. That is because VASP's PAW files here are lighter."}, "values": {"host_band_gap_in_HSE06_eV": 1.39, "stable_charges": [1, 0, -1, -2], "transition_levels": [{"charges": "+1/0", "above_valence_band_eV": 0.34, "below_conduction_band_eV": 1.05}, {"charges": "0/-1", "above_valence_band_eV": 0.67, "below_conduction_band_eV": 0.72}, {"charges": "-1/-2", "above_valence_band_eV": 1.16, "below_conduction_band_eV": 0.24}], "formation_energy_with_fermi_level_at_valence_band_top_eV": {"+2": 2.84, "+1": 2.68, "0": 3.02, "-1": 3.69, "-2": 4.85}, "formation_energy_with_fermi_level_in_mid_gap_eV": 3.0, "growth_for_these_energies": {"favours_the_defect": "most", "chemical_potentials_from_elements_at_0_K_eV": {"Pt": -0.2, "Mo": -1.14}, "in_equilibrium_with": ["solid PtSe₂ from the Materials Project"]}, "unpaired_electrons": {"+1": 1, "0": null, "-1": 1, "-2": 0}}, "bader_charges": {"method": "Bader's partition of r²SCAN+rVV10's density in our DFT code, on VASP's structures and spins, in units of e. They are usually much smaller than formal charges.", "by_the_cell's_charge": {"+1": {"guest": -0.08, "atom_that_it_replaces": 1.07, "nearest_neighbours": [{"element": "Mo", "count": 1, "mean_charge": 1.12, "in_the_perfect_crystal": 1.07}, {"element": "Se", "count": 5, "mean_charge": -0.32, "in_the_perfect_crystal": -0.53}]}, "0": {"guest": -0.08, "atom_that_it_replaces": 1.07, "nearest_neighbours": [{"element": "Mo", "count": 2, "mean_charge": 1.12, "in_the_perfect_crystal": 1.07}, {"element": "Se", "count": 5, "mean_charge": -0.35, "in_the_perfect_crystal": -0.53}]}, "−1": {"guest": -0.07, "atom_that_it_replaces": 1.07, "nearest_neighbours": [{"element": "Mo", "count": 2, "mean_charge": 1.11, "in_the_perfect_crystal": 1.07}, {"element": "Se", "count": 5, "mean_charge": -0.39, "in_the_perfect_crystal": -0.53}]}, "−2": {"guest": -0.07, "atom_that_it_replaces": 1.07, "nearest_neighbours": [{"element": "Mo", "count": 2, "mean_charge": 1.09, "in_the_perfect_crystal": 1.07}, {"element": "Se", "count": 5, "mean_charge": -0.42, "in_the_perfect_crystal": -0.53}]}}}, "second_code": {"method": "Our DFT code repeated the stable states in r²SCAN+rVV10 as single points on VASP's structures and spins, with its own PAW files and its own energies of the elements. It then searched each for a lower electronic state, with the spin free and the atoms held. The structures, the band edges, any change in a larger supercell and any hydrogen-like estimate are taken from the first calculation, so those aren't checked.", "levels_above_valence_band": {"(+1/0)": {"VASP_eV": 0.34, "dft_eV": 0.35, "difference_as_percent_of_the_gap": 0.6}, "(0/−1)": {"VASP_eV": 0.67, "dft_eV": 0.67, "difference_as_percent_of_the_gap": 0.1}, "(−1/−2)": {"VASP_eV": 1.16, "dft_eV": 1.16, "difference_as_percent_of_the_gap": 0.3}}, "formation_energy_from_the_elements_in_mid_gap": {"VASP_eV": 3.92, "dft_eV": 3.94, "difference_as_percent": 0.4}, "search_by_charge": {"+1": "It found no state more than 0.05 eV lower.", "0": "It found no state more than 0.05 eV lower.", "−1": "It found no state more than 0.05 eV lower.", "−2": "It found no state more than 0.05 eV lower."}}, "g0w0": {"method": "Our DFT code ran G₀W₀ from r²SCAN, without spin–orbit coupling, on the host's own cell, with a k-mesh of 5×5×2, and on the defect's closed shells, with the supercell's 54 sites and one k-point. A closed shell's quasiparticle gives the level with the atoms held, and our own code corrects that for the cell's size, taking its charge as a point. It also adds the change that treating the layers as dielectric slabs makes to r²SCAN+rVV10's level in that cell. VASP's energy of the relaxation that follows is added where an electron leaves, and subtracted where one arrives. A level that takes several electrons at once is the mean of its steps. These levels weren't converged in the cell's size or checked against measurements, and a d or f level can depend strongly on the functional from which G₀W₀ starts.", "host's_gap_eV": 1.3, "levels": {"(+1/0)": {"r²SCAN+rVV10's_level_as_percent_of_HSE06's_gap": 25, "doubt": "Our DFT code warned of this quasiparticle, or it mixes several of r²SCAN's orbitals.", "G₀W₀'s_level_above_its_valence_band_eV": 0.3, "as_percent_of_its_gap": 23, "steps": [{"from_charge": 0, "to_charge": 1, "G₀W₀'s_level_with_the_atoms_held_eV": 0.25, "r²SCAN+rVV10's_relaxation_energy_eV": 0.08, "change_in_a_larger_supercell_eV": -0.03}]}, "(0/−1)": {"r²SCAN+rVV10's_level_as_percent_of_HSE06's_gap": 48, "G₀W₀'s_level_above_its_valence_band_eV": 0.61, "as_percent_of_its_gap": 47, "steps": [{"from_charge": 0, "to_charge": -1, "G₀W₀'s_level_with_the_atoms_held_eV": 0.86, "r²SCAN+rVV10's_relaxation_energy_eV": 0.15, "change_in_a_larger_supercell_eV": -0.1}]}, "(−1/−2)": {"r²SCAN+rVV10's_level_as_percent_of_HSE06's_gap": 83, "doubt": "Our DFT code warned of this quasiparticle, or it mixes several of r²SCAN's orbitals.", "G₀W₀'s_level_above_its_valence_band_eV": 1.18, "as_percent_of_its_gap": 90, "steps": [{"from_charge": -2, "to_charge": -1, "G₀W₀'s_level_with_the_atoms_held_eV": 1.18, "r²SCAN+rVV10's_relaxation_energy_eV": 0.04, "change_in_a_larger_supercell_eV": -0.04}]}}}}, "HSE06": {"method": {"name": "HSE06 supercell at one k-point, with the atoms relaxed from where r²SCAN+rVV10 left them after a search in PBEsol, and corrected for its size, with r²SCAN+rVV10's changes of energy in a larger supercell of 114 atoms at four k-points", "program": "Our DFT code, after the semilocal runs in VASP 6.6.1, with our own scripts for the search, the relaxations and the size correction", "known_error": "As it's run here, against 33 measured levels of 4d and 5d metals on a site (21 in Si or Ge), this method was 0.12 eV off on average, or 10% of the gap (32% at worst), and mostly too high, where guessing mid-gap is 26% off. Any that it didn't find in the gap (6) count as at its edge. That passed our mark. The tests of the method as it's run here weren't blind: the calculation, and our rules for which values count, were refined after results on those cases had been seen, though nothing was fitted to them."}, "values": {"host_band_gap_eV": 1.41, "stable_charges": [1, 0, -1, -2], "transition_levels": [{"charges": "+1/0", "above_valence_band_eV": 0.23, "below_conduction_band_eV": 1.18}, {"charges": "0/-1", "above_valence_band_eV": 0.63, "below_conduction_band_eV": 0.79}, {"charges": "-1/-2", "above_valence_band_eV": 1.04, "below_conduction_band_eV": 0.38}], "capture_of_a_carrier": {"check_of_the_relaxation_energy": {"method": "r²SCAN+rVV10 in VASP, on its own structures, corrected for each cell's size", "in_the_first_supercell_at_one_k_point_eV": 0.15, "in_114_atoms_with_four_k_points_eV": 0.11}, "charge_before": 0, "captures": "electron", "zero_phonon_line_eV": 0.79, "relaxation_energy_eV": 0.05, "mean_phonon_energy_meV": null, "huang_rhys_factor": null, "classical_barrier_to_nonradiative_capture_eV": null, "emission_peak_if_radiative_eV": 0.73, "emission_width_at_300_K_eV": 0.12}}}, "DD-RSH-CAM": {"method": {"name": "DD-RSH-CAM supercell at one k-point, with the atoms relaxed from where r²SCAN+rVV10 left them after a search in PBEsol, and corrected for its size, with r²SCAN+rVV10's changes of energy in a larger supercell of 114 atoms at four k-points", "program": "Our DFT code, after the semilocal runs in VASP 6.6.1, with our own scripts for the search, the relaxations and the size correction", "known_error": "As it's run here, against 31 measured levels of 4d and 5d metals on a site (21 in Si or Ge), this method was 0.17 eV off on average, or 13% of the gap (32% at worst), and mostly too high, where guessing mid-gap is 25% off. Any that it didn't find in the gap (6) count as at its edge. That passed our mark. It gave no value for 2 more. The tests of the method as it's run here weren't blind: the calculation, and our rules for which values count, were refined after results on those cases had been seen, though nothing was fitted to them."}, "values": {"host_band_gap_eV": 1.38, "stable_charges": [1, 0, -1, -2], "transition_levels": [{"charges": "+1/0", "above_valence_band_eV": 0.22, "below_conduction_band_eV": 1.16}, {"charges": "0/-1", "above_valence_band_eV": 0.62, "below_conduction_band_eV": 0.76}, {"charges": "-1/-2", "above_valence_band_eV": 1.01, "below_conduction_band_eV": 0.38}], "capture_of_a_carrier": {"check_of_the_relaxation_energy": {"method": "r²SCAN+rVV10 in VASP, on its own structures, corrected for each cell's size", "in_the_first_supercell_at_one_k_point_eV": 0.15, "in_114_atoms_with_four_k_points_eV": 0.11}, "charge_before": 0, "captures": "electron", "zero_phonon_line_eV": 0.76, "relaxation_energy_eV": 0.05, "mean_phonon_energy_meV": null, "huang_rhys_factor": null, "classical_barrier_to_nonradiative_capture_eV": null, "emission_peak_if_radiative_eV": 0.71, "emission_width_at_300_K_eV": 0.12}}}}, "formation_energy_from_the_elements_in_mid_gap": {"about": "The guest comes from its element at 0 K, and any atom that it replaces returns to its own, so no compound limits their chemical potentials. The Fermi level is in the middle of HSE06's gap, and each method has its own lowest charge there. The elements have r²SCAN's structures and magnetic orders in each method, but for weak moments and moves worth under 0.05 eV, and any change that r²SCAN found in a larger supercell is added in each. Unless it's noted otherwise, the r²SCAN and rev-vdW-DF2 values are VASP's, shifted by our DFT code's difference from it on single points in r²SCAN. The HSE06 value comes from the same code and supercells as its levels, with no dispersion forces. The rev-vdW-DF2 value comes from single points in VASP on r²SCAN's structures and spins, at each charge within 0.5 eV of the lowest in r²SCAN. HSE06's and rev-vdW-DF2's formation energies haven't been checked against measurements. The charge in mid-gap is −1 in r²SCAN+rVV10, −1 in HSE06, 0 in rev-vdW-DF2. HSE06's value rests on elemental Mo and Pt, and a hybrid is poorly suited to a metal with partly filled d bands.", "r²SCAN+rVV10": {"program": "VASP, shifted towards our DFT code", "charge": -1, "energy_eV": 3.94}, "HSE06": {"program": "our DFT code", "charge": -1, "energy_eV": 3.74, "by_charge_with_fermi_level_at_valence_band_top_eV": {"+1": 3.58, "0": 3.82, "−1": 4.45, "−2": 5.48}}, "rev-vdW-DF2": {"program": "VASP, shifted towards our DFT code", "charge": 0, "energy_eV": 3.79}, "agreement": {"on_the_sign": "they agree", "spread_eV": 0.2, "spread_as_percent_of_the_mean_size": 5}}, "explaining_quantities": {"about": "These are for the first supercell, and the charges that came out stable, except those whose energy is only an estimate. Each functional relaxes from the last one's structure, and stops once it's predicted to gain under 8 meV more (16 in r²SCAN, after its first step), so distances may be a few hundredths of an Å off its own minimum, or still the last one's. One k-point can split bonds that should be equal, by as much as 6% for a soft centre in a narrow gap, and so a splitting of that size doesn't show a real distortion. A guest's move off its site may be false too. Orbitals are Kohn–Sham ones at the supercell's one k-point, which misses the band edges, and count from that functional's own valence-band top with no correction for the cell's charge, so they aren't transition levels. The nearest atoms needn't all be bonded.", "host_band_edges_on_r²SCAN+rVV10's_structure_with_the_mean_potentials_aligned": {"r²SCAN+rVV10": {"valence_band_top_eV": 0.0, "conduction_band_bottom_eV": 0.98}, "HSE06": {"valence_band_top_eV": -0.24, "conduction_band_bottom_eV": 1.15}}, "host_static_permittivity_in_r²SCAN_principal_values": [6.8, 16.4, 16.4], "r²SCAN+rVV10": {"moments_and_shares": "within VASP's atomic spheres", "nearest_atoms_of_the_replaced_atom_Å": {"Se": [2.52, 2.52, 2.53, 2.53, 2.53, 2.53]}, "by_charge": {"+1": {"nearest_atoms_Å": {"Se": [2.42, 2.45, 2.48, 2.5, 2.59], "Mo": [2.9, 2.97]}, "guest_off_its_site_Å": 0.57, "largest_move_of_a_host_atom_Å": 0.32, "the_cell's_moment_μB": 1, "moment_on_the_guest_μB": 0.04, "highest_filled_orbital": {"eV": -0.25, "percent_on_the_guest": 2}, "lowest_empty_orbital": {"eV": 0.1, "percent_on_the_guest": 7}}, "0": {"is_settled": false, "no_atom_moved_in_this_functional": true, "nearest_atoms_Å": {"Se": [2.43, 2.46, 2.47, 2.48, 2.6], "Mo": [2.84, 2.96]}, "guest_off_its_site_Å": 0.63, "largest_move_of_a_host_atom_Å": 0.38, "the_cell's_moment_μB": 0, "highest_filled_orbital": {"eV": 0.09, "percent_on_the_guest": 6}, "lowest_empty_orbital": {"eV": 0.57, "percent_on_the_guest": 10}}, "-1": {"no_atom_moved_in_this_functional": true, "nearest_atoms_Å": {"Se": [2.43, 2.45, 2.45, 2.47, 2.59], "Mo": [2.84, 2.86]}, "guest_off_its_site_Å": 0.67, "largest_move_of_a_host_atom_Å": 0.36, "the_cell's_moment_μB": 1, "moment_on_the_guest_μB": 0.05, "highest_filled_orbital": {"eV": 0.51, "percent_on_the_guest": 7}, "lowest_empty_orbital": {"eV": 0.84, "percent_on_the_guest": 7}}, "-2": {"nearest_atoms_Å": {"Se": [2.43, 2.44, 2.44, 2.46, 2.6], "Mo": [2.84, 2.83]}, "guest_off_its_site_Å": 0.7, "largest_move_of_a_host_atom_Å": 0.39, "the_cell's_moment_μB": 0, "highest_filled_orbital": {"eV": 0.83, "percent_on_the_guest": 6}, "lowest_empty_orbital": {"eV": 1.26, "percent_on_the_guest": 1}}}}, "HSE06": {"moments_and_shares": "Hirshfeld's and Voronoi's, in our DFT code", "nearest_atoms_of_the_replaced_atom_Å": {"Se": [2.51, 2.51, 2.51, 2.51, 2.52, 2.52]}, "by_charge": {"+1": {"nearest_atoms_Å": {"Se": [2.41, 2.44, 2.47, 2.48, 2.59], "Mo": [2.9, 2.97]}, "guest_off_its_site_Å": 0.58, "largest_move_of_a_host_atom_Å": 0.33, "the_cell's_moment_μB": 1, "moment_on_the_guest_μB": 0.05, "highest_filled_orbital": {"eV": -0.29, "percent_on_the_guest": 1}, "lowest_empty_orbital": {"eV": 0.46, "percent_on_the_guest": 6}}, "0": {"nearest_atoms_Å": {"Se": [2.42, 2.43, 2.45, 2.47, 2.59], "Mo": [2.87, 2.88]}, "guest_off_its_site_Å": 0.64, "largest_move_of_a_host_atom_Å": 0.31, "the_cell's_moment_μB": 0, "highest_filled_orbital": {"eV": -0.05, "percent_on_the_guest": 5}, "lowest_empty_orbital": {"eV": 0.98, "percent_on_the_guest": 5}}, "-1": {"nearest_atoms_Å": {"Se": [2.42, 2.42, 2.43, 2.45, 2.6], "Mo": [2.84, 2.87]}, "guest_off_its_site_Å": 0.68, "largest_move_of_a_host_atom_Å": 0.35, "the_cell's_moment_μB": 1, "moment_on_the_guest_μB": 0.07, "highest_filled_orbital": {"eV": 0.44, "percent_on_the_guest": 6}, "lowest_empty_orbital": {"eV": 1.34, "percent_on_the_guest": 6}}, "-2": {"nearest_atoms_Å": {"Se": [2.41, 2.42, 2.42, 2.44, 2.6], "Mo": [2.83, 2.83]}, "guest_off_its_site_Å": 0.7, "largest_move_of_a_host_atom_Å": 0.38, "the_cell's_moment_μB": 0, "highest_filled_orbital": {"eV": 0.78, "percent_on_the_guest": 5}, "lowest_empty_orbital": {"eV": 1.62, "percent_on_the_guest": 0}}}}, "DD-RSH-CAM": {"moments_and_shares": "Hirshfeld's and Voronoi's, in our DFT code", "nearest_atoms_of_the_replaced_atom_Å": {"Se": [2.51, 2.51, 2.52, 2.52, 2.52, 2.52]}, "by_charge": {"+1": {"nearest_atoms_Å": {"Se": [2.42, 2.44, 2.47, 2.49, 2.59], "Mo": [2.9, 2.97]}, "guest_off_its_site_Å": 0.57, "largest_move_of_a_host_atom_Å": 0.34, "the_cell's_moment_μB": 1, "moment_on_the_guest_μB": 0.05, "highest_filled_orbital": {"eV": -0.26, "percent_on_the_guest": 2}, "lowest_empty_orbital": {"eV": 0.48, "percent_on_the_guest": 6}}, "0": {"nearest_atoms_Å": {"Se": [2.42, 2.43, 2.45, 2.47, 2.6], "Mo": [2.88, 2.89]}, "guest_off_its_site_Å": 0.63, "largest_move_of_a_host_atom_Å": 0.3, "the_cell's_moment_μB": 0, "highest_filled_orbital": {"eV": -0.02, "percent_on_the_guest": 4}, "lowest_empty_orbital": {"eV": 0.98, "percent_on_the_guest": 5}}, "-1": {"nearest_atoms_Å": {"Se": [2.42, 2.43, 2.44, 2.46, 2.6], "Mo": [2.84, 2.87]}, "guest_off_its_site_Å": 0.67, "largest_move_of_a_host_atom_Å": 0.33, "the_cell's_moment_μB": 1, "moment_on_the_guest_μB": 0.07, "highest_filled_orbital": {"eV": 0.4, "percent_on_the_guest": 6}, "lowest_empty_orbital": {"eV": 1.31, "percent_on_the_guest": 6}}, "-2": {"nearest_atoms_Å": {"Se": [2.41, 2.43, 2.43, 2.44, 2.61], "Mo": [2.84, 2.84]}, "guest_off_its_site_Å": 0.68, "largest_move_of_a_host_atom_Å": 0.36, "the_cell's_moment_μB": 0, "highest_filled_orbital": {"eV": 0.72, "percent_on_the_guest": 4}, "lowest_empty_orbital": {"eV": 1.62, "percent_on_the_guest": 0}}}}}, "structure": {"host": {"relaxed_in": "r²SCAN+rVV10", "relaxed_by": "our DFT code", "cell": {"a": 3.305, "c": 13.093}, "sites": [["Mo", "2c", "1/3", "2/3", 0.25], ["Se", "4f", "1/3", "2/3", 0.6234]], "starting_structure": "a calculated one from the Materials Project"}, "defect_in_r²SCAN+rVV10": {"supercell_vectors_Å": [[9.916, 0.0, 0.0], [4.958, 8.588, 0.0], [0.0, 0.0, 13.093]], "the_16_nearest_atoms_from_the_guest_by_charge_Å": {"+1": [["Se", 1.74, -0.61, -1.57], ["Se", -1.89, -0.47, -1.49], ["Se", 1.56, -0.49, 1.86], ["Se", -1.71, -0.32, 1.79], ["Se", -0.17, 2.3, -1.19], ["Mo", 1.61, -2.4, 0.2], ["Mo", -1.81, -2.35, 0.23], ["Mo", 3.17, 0.44, 0.23], ["Se", -0.17, 2.65, 2.11], ["Mo", -3.51, 0.54, 0.24], ["Se", -0.14, -3.35, -1.42], ["Mo", 1.47, 3.4, 0.37], ["Se", -0.13, -3.28, 1.88], ["Mo", -1.84, 3.42, 0.37], ["Se", 3.1, 2.41, -1.35], ["Se", 3.14, 2.38, 1.94]], "0, not settled": [["Se", 1.73, -0.59, -1.61], ["Se", -1.94, -0.38, -1.46], ["Se", 1.54, -0.48, 1.87], ["Se", -1.74, -0.22, 1.76], ["Se", -0.26, 2.31, -1.17], ["Mo", 1.57, -2.36, 0.19], ["Mo", -1.87, -2.28, 0.22], ["Mo", 3.12, 0.48, 0.22], ["Se", -0.26, 2.66, 2.09], ["Se", -0.2, -3.28, -1.41], ["Mo", -3.58, 0.64, 0.25], ["Se", -0.18, -3.22, 1.86], ["Mo", 1.39, 3.44, 0.36], ["Mo", -1.95, 3.44, 0.36], ["Se", 3.02, 2.46, -1.36], ["Se", 3.06, 2.41, 1.92]], "-1": [["Se", -1.89, -0.35, -1.5], ["Se", 1.85, -0.44, -1.55], ["Se", -1.69, -0.2, 1.77], ["Se", 1.66, -0.3, 1.8], ["Se", -0.07, 2.34, -1.13], ["Mo", 1.71, -2.26, 0.2], ["Mo", -1.78, -2.24, 0.21], ["Se", -0.08, 2.71, 2.1], ["Mo", 3.38, 0.6, 0.22], ["Se", -0.05, -3.19, -1.41], ["Mo", -3.5, 0.68, 0.23], ["Se", -0.04, -3.13, 1.86], ["Mo", 1.59, 3.54, 0.35], ["Mo", -1.77, 3.52, 0.37], ["Se", 3.21, 2.55, -1.37], ["Se", -3.36, 2.59, -1.38]], "-2": [["Se", -1.85, -0.34, -1.53], ["Se", 1.86, -0.37, -1.53], ["Se", -1.67, -0.19, 1.77], ["Se", 1.68, -0.22, 1.78], ["Se", -0.01, 2.34, -1.12], ["Mo", -1.75, -2.22, 0.2], ["Mo", 1.76, -2.21, 0.2], ["Se", -0.02, 2.71, 2.09], ["Se", 0.01, -3.15, -1.42], ["Mo", 3.44, 0.68, 0.22], ["Mo", -3.45, 0.71, 0.22], ["Se", 0.0, -3.09, 1.86], ["Mo", 1.66, 3.57, 0.34], ["Mo", -1.7, 3.55, 0.35], ["Se", 3.28, 2.6, -1.38], ["Se", -3.3, 2.62, -1.39]]}}}, "notes": {"on all the methods": ["Charges from +2 to −2 were calculated, in a supercell of 54 atoms whose images lie 9.9 Å apart. There, at one mean-value k-point, away from Γ, VASP relaxed 95 defect structures with PBEsol, and then, with r²SCAN+rVV10, the best at each charge that the defect held. A relaxation stops, often at its first step in the second functional, once it is predicted to gain under 4 meV more in the first or 8 meV in the second (16 after its first step), and that gain is counted. One that runs out of steps may have up to 50 meV left. The size correction (after Kumagai and Oba) uses a static permittivity of 6.8 to 16.4 by axis. That correction takes the crystal as uniform, and served for the search's comparisons of sites, structures and spins in PBEsol and r²SCAN+rVV10, and for relaxation energies. For the formation energies and levels it was then replaced, in each functional and supercell, by a like correction for a Gaussian charge in a stack of dielectric slabs, one for each layer, with 0.6 Å of vacuum between them and the same overall permittivities. That includes a dipole across the nearest gap between layers, whose size was matched to the far atoms' potentials. None of the tests against measurements used the slabs. Of the structures in PBEsol, 60 began from random distortions, at charges of +2, +1, 0, −1 and −2. Where PBEsol left other forms near the best there, the lowest few were relaxed in r²SCAN+rVV10 too. Last, five in PBEsol began from the best structure of a nearby charge. That stage found no clearly lower state that is counted. Since the first supercell's size can decide between close structures, six more of them, at charges of +2, +1, 0 and −2, were relaxed in r²SCAN+rVV10 in a larger one too. No clearly lower state came of that.", "An electron that might trap itself beside it wasn't sought.", "Only the nearest neighbours are listed, so longer bonds may be left out.", "Every value leaves out spin–orbit coupling, which in r²SCAN+rVV10 hardly changes the host's gap. It is strong in the 5d shell of Pt, so any level or spin that involves that shell is less sure.", "The host was relaxed with its symmetry kept. On a coarser k-mesh that both codes took, VASP's gap with the supercell's PAW files differs from our DFT code's in HSE06 by −0.001 eV (−0.1%), and in DD-RSH-CAM by +0.014 eV (+1.0%).", "DD-RSH-CAM's share of exact exchange comes from the electronic permittivity in r²SCAN, and wasn't made self-consistent. Fitted to the screening in the random-phase approximation on r²SCAN's bands, its inverse range is 1.35 Å⁻¹.", "The search can still miss a lower structure. In 91 settled defects of a random sample, twelve further random starting structures at each charge that they held lowered the least energy at some Fermi level by over 0.1 eV in 11, in r²SCAN's first supercell. The median of those falls was 0.4 eV (17% of the gap), and the largest 1.9 eV. Counting unstable charges too, 27 of 424 states fell by over 0.1 eV. This record's values include no such further random structures.", "To scale any error here, 0.1 eV is 7.2% of this crystal's gap in HSE06. The tests and other runs of ours that the methods' notes cite mostly used earlier builds of the programs."], "on r²SCAN+rVV10": ["Aligned by the mean electrostatic potential, HSE06's valence-band top lies 0.24 eV below r²SCAN+rVV10's, and its conduction-band bottom 0.18 eV above r²SCAN+rVV10's, whose gap is 0.98 eV with the supercell's settings. Unless it is said below, a deep level stays put while those edges move, so its depth changes by that edge's shift.", "With r²SCAN+rVV10, VASP also relaxed the states that are stable or nearly so in a larger supercell, of 114 atoms whose images lie 14.4 Å apart, and corrected them likewise. That changed their energies by +0.41 eV at +2, +0.22 eV at +1, +0.18 eV at +1 with the hole trapped, +0.18 eV at 0, +0.08 eV at −1 and +0.04 eV at −2. In that cell they and the perfect crystal were last relaxed with four k-points in place of one, which by itself changed their energies by up to 0.04 eV, except that a state with a trapped or a widely spread carrier kept one, and takes that change from a state without it. The results include those changes, while the structures and the relaxation that follows a capture are the first cell's. Any other charge takes the change of the nearest one that was repeated without a trapped carrier. Counting from the valence-band top, the first cell alone gave (+2/+1) at 0.03 eV; (+1/0) at 0.38 eV; (0/−1) at 0.78 eV; (−1/−2) at 1.20 eV. A still larger cell might move (0/−1) and the formation energy by up to as much again, either way.", "At a charge of 0, it has 5 Se at 2.43 to 2.60 Å and 2 Mo at 2.84 to 2.96 Å, where Mo had 6 Se at 2.53 Å (of which 1 Se is now 3.40 Å away), and lies 0.6 Å off the site. At a charge of −1, with one unpaired electron and 62% of the atoms' spin on two Mo, it has 5 Se at 2.43 to 2.59 Å and 2 Mo at 2.85 Å, where Mo had 6 Se at 2.53 Å (of which 1 Se is now 3.43 Å away), and lies 0.7 Å off the site. At a charge of +1, with one unpaired electron and 67% of the atoms' spin on two Mo, it has 5 Se at 2.42 to 2.59 Å and 1 Mo at 2.90 Å, where Mo had 6 Se at 2.53 Å (of which 1 Se is now 3.39 Å away), and lies 0.6 Å off the site. At a charge of −2, it has 5 Se at 2.43 to 2.60 Å and 2 Mo at 2.84 Å, where Mo had 6 Se at 2.53 Å (of which 1 Se is now 3.42 Å away), and lies 0.7 Å off the site.", "At a charge of 0 the defect can capture an electron from the conduction-band bottom, which frees 0.72 eV. The atoms then move, by 3.7 amu^½ Å in mass-weighted distance, and give 0.15 eV to phonons, so the emission peaks at 0.57 eV. By the forces that set off that motion, the phonons' mean energy is 18 meV, and so the Huang–Rhys factor is 8.2. That makes the band 0.12 eV wide at half its height in the cold, and 0.21 eV at 300 K. The two states' parabolas cross 0.56 eV up, which is the classical barrier to capture without light. Any error in HSE06's gap passes into these energies. Stiff modes rule the phonons' mean energy, so the Huang–Rhys factor is a lower bound. This isn't the light of a transition within Pt's own d or f shells, which wasn't calculated. In our tests of an earlier version of this method in GaN, emission peaks were 0.15 to 0.9 eV too low, or 4 to 26% of its gap.", "Each layer's mean position in its plane was held, since in a supercell one defect can make whole layers slide, as it couldn't in a large crystal. Where Pt has a partly filled d or f shell, its levels are less sure, since r²SCAN misplaces such a shell. The spin isn't settled, since in the first supercell, with two unpaired electrons the charge of 0 lies only about 0.02 eV higher than with none. That near the conduction-band bottom, and at so high a charge, (−1/−2) may not lie in the gap at all, given the error of the correction for the cell's size.", "The chemical potentials rest on energies at 0 K in r²SCAN+rVV10, by our DFT code, of the elements, the host and any competing phases, each relaxed within its symmetry and searched for lower magnetic states in small cells. Those phases were picked from lists of known and predicted crystals by earlier calculations and learned potentials' estimates, so one may have been missed. Unmeasured cells that seem to be only the host with a little of the guest weren't counted.", "The formation energy depends only on the difference between the two chemical potentials, and other pairs may give the same."], "on HSE06": ["Our DFT code then relaxed the perfect cell and ten of the defect's structures in HSE06, on the same lattice but without dispersion forces. The perfect cell's atoms moved by up to 0.02 Å, which gained 0.16 eV, and the defect's structures were given the same moves beforehand. The valence-band top and the gap of 1.41 eV are HSE06's by our DFT code for the crystal's own cell, whose atoms were relaxed likewise, but on a k-mesh and with its symmetry kept. That widened the gap by 0.02 eV.", "At each structure's end our DFT code searched for a lower electronic state, with the net spin free. The atoms were held in that search, so it can miss a state that is lower only once they have moved. At a charge of +2 the state that counts is that search's, with opposed moments and no net spin, and lies 0.06 eV below the state with no net spin from which the search began, which is part of its gain on relaxing. At a charge of 0 the state that counts is that search's, with opposed moments and no net spin, and lies 0.05 eV below the state with two unpaired electrons from which the search began, which is part of its gain on relaxing. At a charge of −2 the state that counts is that search's, with opposed moments and no net spin, and lies 0.07 eV below the state with no net spin from which the search began, which is part of its gain on relaxing.", "With r²SCAN+rVV10, VASP also relaxed the states that are stable or nearly so in a larger supercell, of 114 atoms whose images lie 14.4 Å apart, and corrected them likewise. That changed their energies by +0.41 eV at +2, +0.22 eV at +1, +0.18 eV at 0, +0.08 eV at −1 and +0.04 eV at −2. In that cell they and the perfect crystal were last relaxed with four k-points in place of one, which by itself changed their energies by up to 0.04 eV, except that a state with a trapped or a widely spread carrier kept one, and takes that change from a state without it. HSE06 wasn't run in that cell, and its energies at those charges are given the same changes. A still larger cell might move a level by up to as much again, either way. Any other charge takes the change of the nearest one that was repeated without a trapped carrier. Where its own hole is spread and not trapped, that state takes the change of the one without it.", "As the Fermi level rises through the gap, the defect's charge goes from +1 to 0, then −1, then −2. (+1/0) lies 0.23 eV above the valence-band top and 1.18 eV below the conduction-band bottom. (0/−1) lies 0.63 eV above the valence-band top and 0.79 eV below the conduction-band bottom. (−1/−2) lies 1.04 eV above the valence-band top and 0.38 eV below the conduction-band bottom.", "Counting from the valence-band top, the study from r²SCAN+rVV10's energies, in HSE06's gap of 1.39 eV on r²SCAN's structure, has (+1/0) at 0.34 eV; (0/−1) at 0.67 eV; (−1/−2) at 1.16 eV.", "At a charge of 0, it has 5 Se at 2.42 to 2.59 Å and 2 Mo at 2.88 Å, where Mo had 6 Se at 2.51 Å (of which 1 Se is now 3.43 Å away), and lies 0.6 Å off the site. At a charge of +1, with one unpaired electron and 62% of the atoms' spin on two Mo, it has 5 Se at 2.41 to 2.59 Å and 1 Mo at 2.90 Å, where Mo had 6 Se at 2.51 Å (of which 1 Se is now 3.40 Å away), and lies 0.6 Å off the site. At a charge of −1, with one unpaired electron and 75% of the atoms' spin on four Mo, it has 5 Se at 2.42 to 2.60 Å and 2 Mo at 2.84 to 2.87 Å, where Mo had 6 Se at 2.51 Å (of which 1 Se is now 3.43 Å away), and lies 0.7 Å off the site. At a charge of −2, it has 5 Se at 2.41 to 2.60 Å and 2 Mo at 2.83 Å, where Mo had 6 Se at 2.51 Å (of which 1 Se is now 3.43 Å away), and lies 0.7 Å off the site.", "The defect's own relaxation in HSE06 gained 0.07 eV at +2, 0.01 eV at +1, 0.05 eV at 0, 0.02 eV at −1 and 0.08 eV at −2.", "At a charge of 0 the defect can capture an electron from the conduction-band bottom, which frees 0.79 eV. The atoms then move, by 1.6 amu^½ Å in mass-weighted distance, and give 0.05 eV to phonons, so the emission peaks at 0.73 eV. They relax too little within the cell for the phonons' energy to be told from noise, but by a classical estimate the band is 0.12 eV wide at half its height at 300 K. As it came, that energy is 21 meV, for a Huang–Rhys factor of 2.5, which is only for information. The two states' parabolas cross 2.6 eV up, which is the classical barrier to capture without light. Any error in HSE06's gap passes into these energies. This isn't the light of a transition within Pt's own d or f shells, which wasn't calculated. With so little relaxation the barrier can't be told from noise either. This hybrid's light, as it's calculated here, wasn't checked against measurement.", "Each layer's mean position in its plane was held, since in a supercell one defect can make whole layers slide, as it couldn't in a large crystal. Where Pt has a partly filled d or f shell, its levels are less sure, since its starting structures and spins come from semilocal functionals, and a hybrid too can misplace such a shell."], "on DD-RSH-CAM": ["Our DFT code then relaxed the perfect cell and ten of the defect's structures in DD-RSH-CAM, on the same lattice but without dispersion forces. The perfect cell's atoms moved by up to 0.02 Å, which gained 0.14 eV, and the defect's structures were given the same moves beforehand. The valence-band top and the gap of 1.38 eV are DD-RSH-CAM's by our DFT code for the crystal's own cell, whose atoms were relaxed likewise, but on a k-mesh and with its symmetry kept. That widened the gap by 0.02 eV. DD-RSH-CAM's share of exact exchange falls from 100% at short range to 8% at long range, which is the inverse of the crystal's electronic permittivity, and is half way between at 0.4 Å. Where a band edge is made of d levels whose shell isn't full, DD-RSH-CAM's gap can be far too wide: by 1 to 3 eV in the monoxides from MnO to NiO (Liu et al., 2020, J. Phys.: Condens. Matter 32, 015502). In our tests it is 0.7 eV too wide in TiO₂, whose shell is empty, and in LiCoO₂, whose cobalt has no moment, it is 6.5 eV where HSE06 gives 4.2.", "At each structure's end our DFT code searched for a lower electronic state, with the net spin free. The atoms were held in that search, so it can miss a state that is lower only once they have moved. At a charge of +2 the state that counts is that search's, with opposed moments and no net spin, and lies 0.07 eV below the state with no net spin from which the search began, which is part of its gain on relaxing. At a charge of 0 the state that counts is that search's, with opposed moments and no net spin, and lies 0.05 eV below the state with two unpaired electrons from which the search began, which is part of its gain on relaxing. At a charge of −2 the state that counts is that search's, with opposed moments and no net spin, and lies 0.12 eV below the state with no net spin from which the search began, which is part of its gain on relaxing.", "With r²SCAN+rVV10, VASP also relaxed the states that are stable or nearly so in a larger supercell, of 114 atoms whose images lie 14.4 Å apart, and corrected them likewise. That changed their energies by +0.41 eV at +2, +0.22 eV at +1, +0.18 eV at 0, +0.08 eV at −1 and +0.04 eV at −2. In that cell they and the perfect crystal were last relaxed with four k-points in place of one, which by itself changed their energies by up to 0.04 eV, except that a state with a trapped or a widely spread carrier kept one, and takes that change from a state without it. DD-RSH-CAM wasn't run in that cell, and its energies at those charges are given the same changes. A still larger cell might move a level by up to as much again, either way. Any other charge takes the change of the nearest one that was repeated without a trapped carrier. Where its own hole is spread and not trapped, that state takes the change of the one without it.", "As the Fermi level rises through the gap, the defect's charge goes from +1 to 0, then −1, then −2. (+1/0) lies 0.22 eV above the valence-band top and 1.16 eV below the conduction-band bottom. (0/−1) lies 0.62 eV above the valence-band top and 0.76 eV below the conduction-band bottom. (−1/−2) lies 1.01 eV above the valence-band top and 0.38 eV below the conduction-band bottom.", "Counting from the valence-band top, the study from r²SCAN+rVV10's energies, in HSE06's gap of 1.4 eV, has (+1/0) at 0.34 eV; (0/−1) at 0.67 eV; (−1/−2) at 1.16 eV. That puts (+1/0) 1.05 eV, (0/−1) 0.72 eV and (−1/−2) 0.24 eV below HSE06's conduction-band bottom.", "At a charge of 0, it has 5 Se at 2.42 to 2.60 Å and 2 Mo at 2.88 Å, where Mo had 6 Se at 2.51 Å (of which 1 Se is now 3.43 Å away), and lies 0.6 Å off the site. At a charge of +1, with one unpaired electron and 61% of the atoms' spin on two Mo, it has 5 Se at 2.42 to 2.59 Å and 1 Mo at 2.90 Å, where Mo had 6 Se at 2.51 Å (of which 1 Se is now 3.40 Å away), and lies 0.6 Å off the site. At a charge of −1, with one unpaired electron and 77% of the atoms' spin on four Mo, it has 5 Se at 2.42 to 2.60 Å and 2 Mo at 2.84 to 2.87 Å, where Mo had 6 Se at 2.51 Å (of which 1 Se is now 3.42 Å away), and lies 0.7 Å off the site. At a charge of −2, it has 5 Se at 2.41 to 2.61 Å and 2 Mo at 2.84 Å, where Mo had 6 Se at 2.51 Å (of which 1 Se is now 3.42 Å away), and lies 0.7 Å off the site.", "The defect's own relaxation in DD-RSH-CAM gained 0.07 eV at +2, 0.01 eV at +1, 0.05 eV at 0, 0.02 eV at −1 and 0.13 eV at −2.", "At a charge of 0 the defect can capture an electron from the conduction-band bottom, which frees 0.76 eV. The atoms then move, by 1.6 amu^½ Å in mass-weighted distance, and give 0.05 eV to phonons, so the emission peaks at 0.71 eV. They relax too little within the cell for the phonons' energy to be told from noise, but by a classical estimate the band is 0.12 eV wide at half its height at 300 K. As it came, that energy is 22 meV, for a Huang–Rhys factor of 2.2, which is only for information. The two states' parabolas cross 2.7 eV up, which is the classical barrier to capture without light. Any error in DD-RSH-CAM's gap passes into these energies. This isn't the light of a transition within Pt's own d or f shells, which wasn't calculated. With so little relaxation the barrier can't be told from noise either. This hybrid's light, as it's calculated here, wasn't checked against measurement.", "Each layer's mean position in its plane was held, since in a supercell one defect can make whole layers slide, as it couldn't in a large crystal. Where Pt has a partly filled d or f shell, its levels are less sure, since its starting structures and spins come from semilocal functionals, and a hybrid too can misplace such a shell."]}, "run_times": ["HSE06 single point, with a search for lower states, in our DFT code, 2 runs (54 atoms): 570 to 929 s each on 8 vCPUs (AMD EPYC, Intel Xeon).", "HSE06 relaxation, with a search for lower states, in our DFT code, 11 runs (54 atoms): 230 to 4,530 s each on 8 vCPUs (AMD EPYC, Intel Xeon).", "HSE06 band edges of the host in our DFT code, 2 runs (6 atoms): 6 to 7 s each on 16 vCPUs (AMD EPYC, Intel Xeon).", "HSE06 relaxation of the host's own cell in our DFT code (6 atoms): 10 s on 8 vCPUs (AMD EPYC).", "DD-RSH-CAM single point, with a search for lower states, in our DFT code, 2 runs (54 atoms): 1,022 to 1,833 s each on 8 vCPUs (Intel Xeon).", "DD-RSH-CAM relaxation, with a search for lower states, in our DFT code, 11 runs (54 atoms): 297 to 3,243 s each on 8 vCPUs (AMD EPYC, Intel Xeon).", "DD-RSH-CAM band edges of the host in our DFT code, 2 runs (6 atoms): 10 to 11 s each on 16 vCPUs (Intel Xeon).", "DD-RSH-CAM relaxation of the host's own cell in our DFT code (6 atoms): 13 s on 8 vCPUs (AMD EPYC).", "HSE06 single point of a reference in our DFT code, 2 runs (1 atoms): 9 to 11 s each on 8 vCPUs (AMD EPYC).", "r²SCAN+rVV10 single point, with a search for lower states, in our DFT code, 5 runs (54 atoms): 178 to 432 s each on 8 vCPUs (AMD EPYC, Intel Xeon).", "r²SCAN+rVV10 single point of a reference in our DFT code, 2 runs (1 atoms): 4 s each on 8 vCPUs (AMD EPYC).", "G₀W₀ of the host in our DFT code (6 atoms): 32 s on 16 vCPUs (AMD EPYC).", "G₀W₀ of a doped supercell in our DFT code, 2 runs (54 atoms): 280 to 331 s each on 16 vCPUs (Intel Xeon)."]}